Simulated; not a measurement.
{"reaction": "[WOF₄(OH)]⁻ + HF ⇌ [WOF₅]⁻ + H₂O", "what": "Exchange of hydroxide, oxide or water for HF, to give W(VI) with 5 × fluoride, at a net charge of −1", "ligand": {"name": "fluoride", "as_a_neutral_molecule": "HF", "SMILES_without_its_movable_protons,_and_with_its_donors_numbered": "[F-:1]"}, "about": "An equilibrium in water at 25 °C and infinite dilution, of the sort that decides what wet etches, cleans and polishes dissolve and keep in solution. A complex here has one central atom, and is given in its lowest form found, with whatever number of bound waters that has. Ions and ligands are crossed to fill series, so many of these species would really precipitate, polymerise or react further, or form too slowly to be seen, and none of that is considered.", "series": ["Exchange of hydroxide, oxide or water for HF, to give M(VI) with 5 × fluoride, at a net charge of −1", "Exchange of hydroxide, oxide or water for L, with a charge of 0, to give W(VI) with 5 × L, at a net charge of −1", "Exchange of hydroxide, oxide or water for HF, to give W(VI) with n × fluoride, at a net charge of −1", "Exchange of hydroxide, oxide or water for HF, to give W(VI) with 5 × fluoride, at a net charge of q"], "method": {"solvent": "There are two models of the water, both inside a continuum. The fuller one gives each solute 12 explicit outer waters, beyond any that are bound to its centre. The other has no outer waters. The continuum has no hydrogen bonds, and hydrates small or highly charged ions too weakly, so without outer waters a reaction that neutralises charge is often too favourable by many powers of ten.", "structures": "The learned potential OrbMol-v2, with a cheap continuum and corrections from DFT, searched the number of bound waters, the donors, the protons' places, the shape and the conformation. The lowest forms were then relaxed in B3LYP-D4 by PySCF, in C-PCM water with SMD's radii, with def2-SVP on H to F, def2-TZVP on heavier atoms (less the main groups' f functions), and diffuse functions on N, chalcogens and halogens. They were ranked by their free energy in ωB97M-V, the main method, less 8 kJ/mol for each bound water, which is our estimate of its gain from outer waters. The lowest was given outer waters, as were any close second and any likely form with one or two more bound waters, which may last only among outer ones. The lowest of those was then taken, by that method and the potential's vibrations, or by DFT's own where those were in doubt. It's used in every method. The model with no outer waters uses the form from which that cluster was begun, which needn't be its own lowest. Except under its clusters, a species is described below as it is with no outer waters.", "outer_waters": "The learned potential searched about 250 arrangements of the outer waters on that form, and B3LYP-D4 relaxed the whole of the likeliest cluster in which the solute keeps its protons and ligands. Its vibrations are from one-sided differences of DFT's forces, less the potential's estimate of their anharmonic error. A solute X has the chemical potential of X(H₂O)₁₂, less that of (H₂O)₁₂ at a twelfth of the liquid's concentration. One minimum so stands for the liquid's many arrangements. Bound waters may come off as it relaxes, which leaves more than 12 outer ones, and those further ones are subtracted at water's own chemical potential. The solute's conformation isn't searched again among the waters, so it may keep an inner hydrogen bond that they would really open. A free ligand, or an ion with only water's ligands, usually has the mean of two or three independent searches. Any CCSD(T) value with outer waters is ωB97M-V's, plus what CCSD(T) changes in the reaction without them, in which each proton is for this counted as H₃O⁺ less H₂O. There is none if a species has another form among the waters.", "free_energies": "All methods share the terms for nuclear motion: a rigid rotor with B3LYP-D4's unscaled harmonic vibrations, from differences of its forces, with Grimme's free-rotor entropy for modes under about 100 cm⁻¹. Small imaginary wavenumbers, which waters' nearly free turns often give, count as real. The terms include the spin's multiplicity and the symmetry number, which for a complex and its clusters is that of its donors on the nearest ideal polyhedron, halved if it's chiral and its ligand isn't. A linear complex has the whole molecule's, if that is larger. Other forms, conformers and orbital degeneracy aren't counted. Solutes are at 1 mol/L, and water is the pure liquid.", "stand_ins": "So it searched again, with a closed-shell element standing in for the centre, for the forms and outer waters of [WOF₄(OH)]⁻, and for the forms and outer waters of [WOF₅]⁻. DFT relaxed both results with the real element, and the second was taken if it was clearly lower or a new form.", "energies": "Final energies are single points by PySCF, in the def2-TZVPD basis with density fitting, in SMD's continuum of water at 25 °C, with SMD18's radii for Br and I and at least 2 Å for each metal. Elements past Kr have def2's scalar-relativistic core potentials, and there is no other relativity, no spin–orbit coupling and no counterpoise correction. The second continuum is C-PCM, with 1.2 times the van der Waals radii (1.32 Å for H, and at least 2.4 Å for metals) and no surface tensions. The values in a vacuum are on the same structures. There most ions with two or more negative charges don't bind their last electrons, which only the basis holds in. CCSD(T) is a composite estimate of its basis limit in a vacuum, with ωB97M-V's solvation energy added: Hartree–Fock in quadruple zeta, MP2's correlation extrapolated from triple and quadruple zeta (both by PySCF), and Psi4's DLPNO-CCSD(T) less its local MP2 in triple zeta, with its normal cut-offs, but for a tight one on pairs and looser ones on triples. The bases are jun-cc-pV(n+d)Z for H, B to F and Al to Cl, cc-pwCVnZ for the d block, and aug-cc-pwCVnZ less its highest diffuse shell for the heavier p block, with core potentials from Cu on. The d block's outer cores and the heavier p block's d shells are correlated, and other cores are frozen. On 14 small reactions of ours, the local approximation was 0.014 eV (0.6% of their mean size) from canonical CCSD(T) on average, and at most 0.04 eV (3%), and bound every complex a little too weakly. The local approximation can err more for a metal's oxo ions than for other species. On seven such reactions it was within 0.04 eV of canonical CCSD(T) for four, and off by 1.0, 2.2 and 2.3 powers of ten for the rest, the last being for HMnO₄'s pKa with no outer waters, which it puts at −2.0 against the canonical −4.3 (about 50% off).", "water": "With outer waters, a water molecule's chemical potential is the step from (H₂O)₁₂ to (H₂O)₁₃, by the means of about 16 searches of each. Without them, it's that of one molecule in the continuum, at 55.34 mol/L.", "properties": "Charges, spins and Wiberg's bond orders are of ωB97M-V's orbitals in SMD, in intrinsic atomic orbitals that are built on the free atoms' Hartree–Fock orbitals. The frontier levels are that calculation's too, where the lowest empty one is often a diffuse state, and the dipole is about the centre of mass.", "tests": "Of 464 species that were searched again with twice the starts, 13 came out over 14 kJ/mol lower with outer waters, which is 2.5 powers of ten in a constant, and 13 as much higher. The largest fall was 25 kJ/mol. Of 925 searches of outer waters on ions that had several, 1 ended over 25 kJ/mol above their middle one, or the lower of two. Such a stray is left out, but wouldn't be noticed in a complex with a ligand, which nearly always has only one. In 189 reactions with no outer waters, ωB97M-V/def2-QZVPPD was 2.9 kJ/mol from the main method on average (4.2% of their free energies' mean size). In 189 reactions with no outer waters, ωB97M-V by Psi4 was 0.9 kJ/mol from the main method on average (1.3% of their free energies' mean size).", "runs": "The runs below include those on rival forms, whose warnings needn't apply to the forms that are used."}, "results": [{"model": "with 12 outer waters", "equation": "[WOF₄(OH)]⁻ + HF ⇌ [WOF₅]⁻ + H₂O", "known_error": "We found too few measured constants of this sort to check it. As a rough guide, this is the check of our binding constants. Against 553 binding constants that were measured, or follow from measured constants, ωB97M-V's values with 12 outer waters were 2.5 powers of ten off on average (50% of their mean size), with a mean error of +1.8.", "scatter": "Independent searches of one solute's outer waters scatter by about 6 kJ/mol, which here is a standard deviation of about 1.5 in the value.", "log₁₀ K of exchange": {"ωB97M-V": 0.6, "PBE0-D3(BJ)": -0.6, "r²SCAN-D4": -0.5, "CCSD(T)": 0.1}, "agreement": "The 4 methods differ in sign, and span 1.2. They share the structures and the model of the water, whose errors aren't in that spread."}, {"model": "with no outer waters", "equation": "[WOF₄(OH)]⁻ + HF ⇌ [WOF₅]⁻ + H₂O", "known_error": "We found too few measured constants of this sort to check it. As a rough guide, this is the check of our binding constants. Against 553 binding constants that were measured, or follow from measured constants, ωB97M-V's values with no outer waters were 9.3 powers of ten off on average (185% of their mean size), with a mean error of +9.3.", "log₁₀ K of exchange": {"ωB97M-V": 3.3, "PBE0-D3(BJ)": 3.0, "r²SCAN-D4": 3.8, "LC-ωPBE-D3(BJ)": 3.7, "CCSD(T)": 2.9}, "agreement": "The 5 methods agree in sign, and span 0.9, or 27% of ωB97M-V's value. They share the structures and the model of the water, whose errors aren't in that spread.", "in_another_continuum": {"ωB97M-V in C-PCM": 3.1}}], "free_energy's_parts_kJ_per_mol": {"ωB97M-V energy in a vacuum": -45.8, "ωB97M-V SMD solvation": 14.3, "B3LYP-D4 nuclear motion, with spin and symmetry": 12.7, "total with no outer waters": -18.7, "ωB97M-V change to the model with outer waters": 15.6, "total with 12 outer waters": -3.2}, "species": [{"species": "[WOF₄(OH)]⁻", "spin": "singlet", "coordination_number": 6, "shape": "octahedral", "opposite_each_other": ["F and F", "F and O", "F and OH"], "bonds_to_the_centre": [{"donor": "F", "B3LYP-D4_lengths_Å": [1.914, 1.914, 1.933, 2.012], "ωB97M-V_bond_orders": [0.64, 0.64, 0.6, 0.45]}, {"donor": "O", "B3LYP-D4_lengths_Å": [1.721], "ωB97M-V_bond_orders": [1.78]}, {"donor": "OH", "B3LYP-D4_lengths_Å": [1.895], "ωB97M-V_bond_orders": [0.93]}], "ωB97M-V_charges_e": {"W": 2.29, "F, on average": -0.58, "OH": -0.34, "O": -0.64}, "most_positive_proton": {"on": "O", "ωB97M-V_charge_e": 0.424, "B3LYP-D4_bond_length_Å": 0.973}, "ωB97M-V_levels_eV": {"highest filled": -11.89, "lowest empty": -0.268}, "ωB97M-V_dipole_D": 3.23, "ωB97M-V_SMD_solvation_energy_kJ_per_mol": -227.3, "CCSD_T1_diagnostic": 0.0208, "B3LYP-D4_zero_point_energy_kJ_per_mol": 64.3, "symmetry_number": 1, "searched": {"relaxations by the learned potential": 704, "constitutions ranked by DFT": 18, "forms that DFT began to relax": 13}, "its_clusters_with_outer_waters": [{"hydrogen_bonds_given_to_the_outer_waters": 1, "hydrogen_bonds_taken_from_them": 4, "ωB97M-V_charge_on_them_e": -0.05, "B3LYP-D4_bonds_to_the_centre_Å": {"F": [1.905, 1.929, 1.932, 2.048], "O": [1.717], "OH": [1.873]}, "ωB97M-V_chemical_potential_less_that_with_no_outer_waters_kJ_per_mol": 17.6}]}, {"species": "HF", "spin": "singlet", "most_positive_proton": {"on": "F", "ωB97M-V_charge_e": 0.511, "B3LYP-D4_bond_length_Å": 0.936}, "ωB97M-V_most_negative_donor's_charge_e": -0.51, "ωB97M-V_levels_eV": {"highest filled": -14.327, "lowest empty": 2.126}, "ωB97M-V_dipole_D": 2.17, "ωB97M-V_SMD_solvation_energy_kJ_per_mol": -17.9, "CCSD_T1_diagnostic": 0.01, "B3LYP-D4_zero_point_energy_kJ_per_mol": 23.4, "symmetry_number": 1, "searched": {"relaxations by the learned potential": 88, "constitutions ranked by DFT": 1, "forms that DFT began to relax": 1}, "its_clusters_with_outer_waters": [{"hydrogen_bonds_given_to_the_outer_waters": 1, "hydrogen_bonds_taken_from_them": 2, "ωB97M-V_charge_on_them_e": 0.17, "ωB97M-V_chemical_potential_less_that_with_no_outer_waters_kJ_per_mol": -12.1}, {"hydrogen_bonds_given_to_the_outer_waters": 1, "hydrogen_bonds_taken_from_them": 1, "ωB97M-V_charge_on_them_e": 0.16, "ωB97M-V_chemical_potential_less_that_with_no_outer_waters_kJ_per_mol": -9.1}, {"hydrogen_bonds_given_to_the_outer_waters": 1, "hydrogen_bonds_taken_from_them": 2, "ωB97M-V_charge_on_them_e": 0.17, "ωB97M-V_chemical_potential_less_that_with_no_outer_waters_kJ_per_mol": -8.6}]}, {"species": "[WOF₅]⁻", "spin": "singlet", "coordination_number": 6, "shape": "octahedral", "opposite_each_other": ["F and F", "F and F", "F and O"], "bonds_to_the_centre": [{"donor": "F", "B3LYP-D4_lengths_Å": [1.898, 1.898, 1.898, 1.899, 1.995], "ωB97M-V_bond_orders": [0.68, 0.68, 0.68, 0.68, 0.47]}, {"donor": "O", "B3LYP-D4_lengths_Å": [1.717], "ωB97M-V_bond_orders": [1.79]}], "ωB97M-V_charges_e": {"W": 2.35, "F, on average": -0.55, "O": -0.62}, "ωB97M-V_levels_eV": {"highest filled": -12.393, "lowest empty": -0.762}, "ωB97M-V_dipole_D": 1.68, "ωB97M-V_SMD_solvation_energy_kJ_per_mol": -200.2, "CCSD_T1_diagnostic": 0.0207, "B3LYP-D4_zero_point_energy_kJ_per_mol": 35.1, "symmetry_number": 4, "searched": {"relaxations by the learned potential": 704, "constitutions ranked by DFT": 15, "forms that DFT began to relax": 7}, "B3LYP-D4_harmonic_wavenumbers_cm⁻¹": "123 126 191 214 215 257 265 308 310 480 573 589 589 646 982", "B3LYP-D4_atoms_Å": "W 0.000 0.000 0.000; F 0.186 1.591 -1.018; F -1.748 0.791 0.546; F 0.668 0.915 1.523; F -1.003 -0.765 -1.419; F -0.520 -1.445 1.115; O 1.507 -0.677 -0.465", "its_clusters_with_outer_waters": [{"hydrogen_bonds_given_to_the_outer_waters": 0, "hydrogen_bonds_taken_from_them": 4, "ωB97M-V_charge_on_them_e": -0.14, "B3LYP-D4_bonds_to_the_centre_Å": {"F": [1.888, 1.888, 1.9, 1.901, 2.046], "O": [1.707]}, "ωB97M-V_chemical_potential_less_that_with_no_outer_waters_kJ_per_mol": 14.2}], "the_first_cluster's_B3LYP-D4_atoms_Å": "W 0.000 0.000 0.000; F -1.271 1.015 0.958; F -1.387 -1.489 0.209; F 0.654 -0.686 1.647; F -0.939 0.345 -1.601; F 0.966 -1.369 -0.895; O 1.170 1.229 -0.180; O -4.115 -4.159 -1.100; H -4.127 -3.174 -1.004; H -4.960 -4.457 -0.729; O 0.496 -4.212 -0.102; H -0.442 -4.505 0.041; H 0.440 -3.309 -0.452; O -0.650 -1.167 4.238; H -0.404 -2.131 4.313; H -0.083 -0.830 3.525; O -4.084 0.456 -2.865; H -4.067 -0.215 -2.143; H -4.985 0.416 -3.217; O -1.997 -5.171 0.386; H -2.748 -4.801 -0.135; H -2.214 -4.971 1.325; O -3.931 -1.426 -0.837; H -4.411 -1.118 -0.028; H -2.991 -1.419 -0.565; O -2.508 -4.466 3.030; H -3.272 -4.855 3.483; H -2.728 -3.508 2.898; O 1.765 -4.017 2.303; H 2.335 -4.798 2.370; H 1.308 -4.106 1.426; O -5.056 -0.665 1.568; H -5.064 0.297 1.683; H -4.266 -0.979 2.070; O -0.099 -3.817 4.317; H -0.935 -4.161 3.930; H 0.574 -3.933 3.602; O -2.772 -1.801 2.570; H -2.282 -1.746 1.724; H -2.125 -1.468 3.237; O -0.232 0.189 6.612; H -0.345 -0.308 5.767; H 0.616 -0.118 6.965"}], "run_times": ["a search by a learned potential (OrbMol-v2, with a cheap continuum), with single points by B3LYP-D4 in C-PCM water in PySCF, 4 runs (2 to 11 atoms): 18 to 103 s each on 8 vCPUs (AMD EPYC).", "relaxation of the likeliest forms by B3LYP-D4 in C-PCM water, in PySCF, 5 runs (2 to 8 atoms): 16 to 210 s each on 4 vCPUs (AMD EPYC).", "a search by a learned potential (OrbMol-v2, with a cheap continuum), with single points and forces by B3LYP-D4 in C-PCM water in PySCF, 2 runs (10 to 11 atoms): 115 to 150 s each on 8 vCPUs (AMD EPYC).", "a search by a learned potential (OrbMol-v2, with a cheap continuum and a closed-shell stand-in for the centre), with single points by B3LYP-D4 in C-PCM water in PySCF, 2 runs (10 to 11 atoms): 42 to 68 s each on 8 vCPUs (AMD EPYC, Intel Xeon).", "a search by a learned potential (OrbMol-v2, with a cheap continuum and a closed-shell stand-in for the centre), with single points and forces by B3LYP-D4 in C-PCM water in PySCF, 2 runs (10 to 11 atoms): 131 to 133 s each on 8 vCPUs (Intel Xeon).", "relaxation of the likeliest forms by B3LYP-D4 in C-PCM water, in PySCF, 2 runs (10 to 11 atoms): 102 to 114 s each on 8 vCPUs (AMD EPYC).", "vibrations by B3LYP-D4 in C-PCM water, in PySCF, 4 runs (2 to 8 atoms): 5 to 169 s each on 4 vCPUs (AMD EPYC).", "def2-TZVPD single points in PySCF, in four functionals in SMD water, and in ωB97M-V also in C-PCM and a vacuum, 6 runs (2 to 8 atoms): 9 to 213 s each on 4 vCPUs (AMD EPYC).", "a search for forms with more bound waters by a learned potential (OrbMol-v2, with a cheap continuum), with single points by B3LYP-D4 in C-PCM water in PySCF, 2 runs (10 to 11 atoms): 26 to 27 s each on 8 vCPUs (AMD EPYC).", "a search of outer waters by a learned potential (OrbMol-v2, with a cheap continuum), 5 runs (38 to 44 atoms): 374 to 812 s each on 32 vCPUs (AMD EPYC, Intel Xeon).", "relaxation with outer waters by B3LYP-D4 in C-PCM water, in PySCF, 7 runs (38 to 44 atoms): 313 to 1,325 s each on 16 vCPUs (AMD EPYC, Intel Xeon).", "a search of outer waters by a learned potential (OrbMol-v2, with a cheap continuum), with a closed-shell stand-in for the centre, 2 runs (43 to 44 atoms): 710 to 1,310 s each on 32 vCPUs (AMD EPYC).", "vibrations with outer waters by B3LYP-D4 in C-PCM water, in PySCF, 5 runs (38 to 44 atoms): 856 to 2,274 s each on 32 vCPUs (AMD EPYC).", "def2-TZVPD single points in PySCF, in three functionals in SMD water, 2 runs (43 to 44 atoms): 763 to 1,003 s each on 16 vCPUs (AMD EPYC, Intel Xeon).", "def2-TZVPD single points in PySCF, in three functionals in SMD water, 3 runs (38 atoms): 551 to 857 s each on 8 vCPUs (AMD EPYC, Intel Xeon)."]}